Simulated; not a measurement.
{"formula": "V2O3(OH)2", "space_group": "C2/m", "property": "orbital make-up of the electronic states", "method": {"name": "r²SCAN+U+rVV10 (U = 1 eV on V), with Löwdin's projections of the states", "program": "our DFT code", "known_error": "In our tests on eleven compounds of Cr to Ni, VASP's U, which acts on other orbitals than our DFT code's, gave the d states 1 to 9 points more of the valence edge, in one made the lowest empty state another band's, and moved the d states' centre up by up to 0.4 eV and the anion's p down by up to 0.6 in the five where those were compared, while another choice of orbitals often changes a share by 10 to 60% of itself."}, "notes": ["Our DFT code projects the states on free atoms' orbitals, made orthogonal by Löwdin's method, and our own script averages over energy, so counts and shares are approximate.", "A shell's centre is the mean energy of the middle 80% of its filled states, over all its element's atoms, and its marks are the means around their 10% and 90% points. Its count includes its share of the bonds, so a formally empty shell has one too.", "What a shell has below the lowest energy that is counted, as in the 2s bands of N, O and F, is left out, so its count can be short.", "Energies are from the valence-band top, and states are counted down to −12 eV. A shell may have gaps between its marks, so its centre is a mean and needn't be a level. Weight in a distant band can pull a mark far out, and the centre too.", "The U lowers the filled states of the shell that it acts on and raises the empty ones, so these figures depend on its size.", "The shares of the highest filled and the lowest empty state are means over any states that are degenerate with them. Those within 0.3 eV can differ, since a flatter band nearby can outweigh that state.", "The rest of the states lies in shells that aren't named, such as most elements' outer s, or in no orbital, as between the atoms. Most metals' empty p shells aren't projected on, so their neighbours' counts and shares take in part of that weight.", "The remaining notes are on the crystal's structure and ground state.", "r²SCAN+U+rVV10 can choose the wrong magnetic order, or give one to a crystal that really has none.", "A U can give moments to a compound with one d electron that really has none, as it does the metal SrVO₃, and VO₂, whose ions really pair."], "caution": "The crystal's structure or ground state is in some doubt; see the notes after the results.", "values": {"filled_shells": {"V 3d": {"electrons_per_atom": 2.9, "centre_eV": -3.44, "lower_mark_eV": -6.3, "upper_mark_eV": -0.3}, "O 2p": {"electrons_per_atom": 4.9, "centre_eV": -3.85, "lower_mark_eV": -6.9, "upper_mark_eV": -1.9}, "H 1s": {"electrons_per_atom": 0.3, "centre_eV": -7.44, "lower_mark_eV": -8.1, "upper_mark_eV": -4.6}}, "shares_within_0.3_eV_of_the_valence_band_top_percent": {"V 3d": 72, "O 2p": 26, "the rest": 2}, "shares_within_0.3_eV_of_the_conduction_band_bottom_percent": {"V 3d": 91, "O 2p": 8, "the rest": 1}, "shares_of_the_highest_filled_state_percent": {"V 3d": 67, "O 2p": 31, "the rest": 2}, "shares_of_the_lowest_empty_state_percent": {"V 3d": 94, "O 2p": 5, "the rest": 1}, "other_spins_edge_below_the_valence_band_top_eV": 1.32, "other_spins_edge_above_the_conduction_band_bottom_eV": 0.84, "top_and_bottom_have_opposite_spins": false}, "structure": {"cell": {"a": 11.591, "b": 2.995, "c": 4.919, "beta": 92.39}, "sites": [["V", "4i", 0.1441, 0, 0.8905], ["O", "2a", 0, 0, 0], ["O", "4i", 0.3116, 0, 0.8629], ["O", "4i", 0.3698, 0, 0.3604], ["H", "4i", 0.3558, 0, 0.5601]], "relaxed_in": "r²SCAN+U+rVV10 (U = 1 eV on V)", "starting_structure": "a calculated one from the Materials Project"}, "ground_state": {"method": "r²SCAN+U+rVV10", "program": "our DFT code", "energy_above_hull_meV_per_atom": 43, "magnetic_order": "ferromagnetic", "kind_of_order_is_decided_in_this_method": false}, "notes_on_the_results": {"notes": ["The remaining notes are on the crystal's structure and ground state.", "The magnetic order is undecided, since the lowest states are too close to rank with confidence.", "The gap depends on the order: in r²SCAN+U+rVV10 and on the same k-points, another state, with opposed spins and no net moment, has a gap that is 0.11 eV wider.", "The electrons with a U may settle in several states, and this is the lowest that a search found in this cell."]}, "run_times": {"this_property": ["Our DFT code, r²SCAN+U+rVV10 single point with density of states (9 atoms, 600 k-points, 3,971-point k-mesh for the density of states, spin-polarised): 67 s on 16 vCPUs (AMD EPYC)."]}}